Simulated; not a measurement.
{"property": "binding of a point defect to a dislocation", "host": "ZnO", "host_structure": "wurtzite", "dislocation": "threading screw (c-type) dislocation", "burgers_vector": "[0001], 5.21 Å long", "line": "[0001]", "form": "a bonding from a further search", "defect": "Zn vacancy", "series": ["Substitutes for Zn, and its vacancy, at the threading screw (c-type) dislocation in ZnO, by defect", "Zn vacancy at the dislocations of ZnO, by dislocation"], "definition": "The defect's energy in the perfect crystal less that at its best place found at the core, each over the same cell without it, so that a positive value means attraction. The defect is defined by the atoms added and removed, and may take any shape. The main value has the Fermi level at the middle of each method's own gap, and on each side the charge that HSE06 makes stable there, among those found. The cores' own bands keep their filling.", "cell": "A periodic cell of 672 atoms, 10.4 Å long along the line, has two straight dislocations of opposite sign. Each lies 19 Å from the nearest other, and the cell was strained to cancel its mean stress, except along the line. One dislocation takes the defect.", "method": "Plane-wave PAW DFT in our DFT code, at 0 K, with no vibrations or spin–orbit coupling. Every run has a cutoff of 330 eV (the middle of its fade, and below the program's default for many elements) and Gaussian smearing of 0.01 eV. r²SCAN relaxed the structures, at its own lattice. The values in HSE06 and a dielectric-dependent r²SCAN hybrid (23.0% exact exchange, which is 1/ε∞ in r²SCAN) are single points on those. Each supercell's energy follows our DFT code's search for lower electronic states, magnetic ones included. The reference is a perfect supercell of 672 atoms with the same length along the line. Forces are under 0.02 eV/Å, at the k-point (¼, ¼, ¼). Charged cells have Kumagai and Oba's correction, with r²SCAN's static permittivity (a mean of 9.1), and the two cells are aligned by the potential at the atoms farthest from the cores. A charge counts only where our own test finds its carriers bound to the defect, and not spread through the cell or along a core. A carrier that only a hybrid's own relaxation would trap is missed.", "search": "At the core the learned potential PET-MAD made 62 relaxations, from unlike sites and from random leaps. At each charge of the main search another learned potential relaxed 42 starts. In 160 more in all, a neighbour had filled the vacancy. DFT relaxed 46 structures: the lowest of those and some sites picked for their strain or bonding, and at other charges its own lowest and some with a bond opened. The perfect crystal was searched likewise, with 8 in DFT.", "known_errors": "This kind of calculation missed its small check against measurements. In Si, r²SCAN binds neutral O 44% and neutral B 90% more strongly than measured, and neutral Au 53% more weakly, though measurements average over sites. A weaker check of sites, mostly against images of nitride alloys, passed with 9 of 10: in eight cases in GaN, AlN and diamond (four from one experiment) r²SCAN puts the solute on the observed side of the core, as its size alone would, and in GaN it picks the dislocation that gathers more Al, but not the one that gathers more Mg. Binding energies in other hosts, and the charge levels, are unchecked. In 15 repeats, a cell with 1.8 times the atoms changed r²SCAN's binding by 0.025 eV (3%) on average, and by up to 0.08 eV (20%) for a charged dopant in GaAs. In 5, a longer line changed it by 0.016 eV (1%) on average. In 29 random cases, two searches from different seeds, one twice as wide and neither with exchanges of atoms, gave main values within 0.05 eV in 25. For a vacancy and an interstitial in SiC they differed by 0.6 and 0.7 eV (19 and 66%). In 6 cases the energy at some charge differed by over 0.1 eV, so the other charges and the levels are less sure. On 67 bindings in 14 semiconductors, r²SCAN in VASP differed by 0.024 eV (2%) on average, and at most by 0.18 eV (43%), for Cu in InP. That leaves out five in which VASP ended in another spin state, and those in which it gave no value. In 58 tests of r²SCAN, PBEsol and RPBE on small cells, these settings gave forces within 0.5% of those at 600 eV with the default cores.", "charge": {"at_the_core": 0, "in_the_perfect_crystal": -2}, "binding_energy_eV": {"r²SCAN": 2.77, "HSE06": 3.78, "dielectric-dependent r²SCAN hybrid": 3.52}, "agreement": "All find attraction. They span 1.01 eV, or 30% of their mean size.", "by_charge": {"+2": {"r²SCAN at the core": "2 O + 2 Zn at 1.07–2.14 Å from the defect's middle, 0.0 μB, and metastable, as freeing carriers to a band gains 0.22 eV", "r²SCAN in the perfect crystal": "1 O + 3 Zn at 2.18–2.58 Å from the defect's middle, 0.0 μB, and metastable, as freeing carriers to a band gains 1.77 eV"}, "+1": {"r²SCAN at the core": "2 O + 1 Zn at 1.00–1.72 Å from the defect's middle, 1.0 μB", "r²SCAN in the perfect crystal": "leaves holes in a band"}, "0": {"r²SCAN at the core": "3 O + 1 Zn at 1.46–1.96 Å from the defect's middle, 0.0 μB", "r²SCAN in the perfect crystal": "4 O at 2.16–2.18 Å from the defect's middle, 2.0 μB", "binding_eV": {"r²SCAN": 3.29, "HSE06": 4.74}}, "−1": {"r²SCAN at the core": "3 O at 1.77–1.87 Å from the defect's middle, 1.0 μB", "r²SCAN in the perfect crystal": "4 O at 2.16–2.20 Å from the defect's middle, 1.0 μB", "binding_eV": {"r²SCAN": 2.54, "HSE06": 3.16}}, "−2": {"r²SCAN at the core": "3 O + 2 Zn at 1.72–2.12 Å from the defect's middle, 0.0 μB", "r²SCAN in the perfect crystal": "4 O at 2.16–2.24 Å from the defect's middle, 0.0 μB", "binding_eV": {"r²SCAN": 1.86, "HSE06": 1.99}}}, "charge_levels": {"about": "Transitions between the charges that count, in eV above the perfect crystal's valence edge, so with no shallow, hydrogen-like ones. HSE06 has only the charges that r²SCAN makes stable in or near its gap, at the core or in the crystal. The core's are given only within the window in which the clean core stays neutral, as judged by the clean array's bands and by opening or forming a bond to trap two carriers, with like trials of one. Here it's narrowed by a deeper trap, which separate runs found by relaxing a guest's charged form without the guest.", "r²SCAN": {"crystal's_gap": 1.26, "in_the_perfect_crystal": {"0/−1": 0.21, "−1/−2": 0.54}, "window": [0.1, 1.17], "at_the_core": {"+1/0": 0.37, "0/−1": 0.95}, "binding_eV_with_the_Fermi_level_at_the_window's_ends": [3.55, 1.91]}, "HSE06": {"crystal's_gap": 2.54, "in_the_perfect_crystal": {"+2/−1": 0.69, "−1/−2": 0.91}, "window": [0.81, 2.42], "at_the_core": {"+2/+1": 0.88, "+1/0": 1.13, "0/−2": 2.17}, "binding_eV_with_the_Fermi_level_at_the_window's_ends": [4.99, 1.99]}}, "by_place": {"about": "r²SCAN's binding at each unlike place that it relaxed, with the charge −2 there and in the perfect crystal. A vacancy that hopped has no volume here.", "columns": ["x from the core's middle (Å)", "y", "the clean site's volume (% over the crystal's)", "nearest atoms", "binding (eV)"], "rows": [[-0.5, 0.3, null, "3 O + 2 Zn at 1.72–2.12 Å from the defect's middle", 1.86], [0.5, -0.6, 8.8, "3 O + 1 Zn at 1.94–2.42 Å from the defect's middle", 1.84], [3.2, -0.9, -4.3, "3 O + 1 Zn at 1.87–2.17 Å from the defect's middle", 1.83], [0.5, -0.6, 8.8, "3 O at 1.77–2.11 Å from the defect's middle", 1.8], [-0.5, 0.6, null, "3 O at 1.76–2.11 Å from the defect's middle", 1.8], [1.9, -1.4, null, "1 Zn + 2 O at 0.68–2.19 Å from the defect's middle", 1.51], [9.7, 10.3, 0.0, "4 O at 2.17–2.25 Å from the defect's middle", -0.02, "between the dislocations"]]}, "structures_in_r²SCAN": {"about": "Of the main states. Atoms are given in Å from the middle of the defect, with z along the line, and at the core y normal to {1-100}. The crystal's nearest neighbours are 1.97 Å apart.", "clean_core": {"period_ang": 10.42, "in_10.42_ang_of_line": {"rings_of_3_4_5_or_7_atoms": {"4": 4}, "atoms_without_their_four_usual_neighbours": {"O bonded to 3 Zn": 2, "Zn bonded to 3 O": 2}}, "shortest_and_longest_bonds_ang": {"Zn–O": [1.87, 2.15]}, "least_and_greatest_bond_angle_deg": [79, 162]}, "at_the_core": {"ang_from_the_core's_middle": 0.7, "nearest_atoms": "3 O + 1 Zn at 1.46–1.96 Å from the defect's middle", "moment_added_to_the_cell_muB": 0.0, "atoms": ["O 0.43 -1.19 0.74", "O 0.39 0.15 1.42", "O -1.02 0.97 -1.13", "Zn 0.32 -1.35 -1.39", "Zn 2.02 1.18 0.92", "Zn -1.30 1.22 1.92", "Zn -2.62 0.32 -0.13", "Zn -1.27 -2.36 0.97", "Zn -1.04 2.91 -0.80", "O -2.78 -1.63 -0.07", "O 2.05 -2.36 -0.99", "O 1.98 1.28 -2.30", "Zn -0.83 1.11 -3.10", "O -1.22 -2.52 -1.97", "O -2.85 0.11 1.92", "O -1.19 3.00 1.21"]}, "in_the_perfect_crystal": {"nearest_atoms": "4 O at 2.16–2.24 Å from the defect's middle", "ang_off_its_site": 0.0, "host_atoms_that_moved_over_0.3_bonds": 0, "moment_added_to_the_cell_muB": 0.0, "charge_correction_eV": 0.22, "atoms": ["O 0.00 0.00 2.16", "O 1.82 -1.05 -0.79", "O -1.82 -1.05 -0.79", "O 0.00 2.10 -0.79", "Zn -1.61 -0.93 2.47", "Zn 1.61 -0.93 2.47", "Zn 0.00 1.86 2.47", "Zn -1.59 -2.76 -0.07", "Zn 1.59 -2.76 -0.07", "Zn 3.19 0.00 -0.07", "Zn -3.19 0.00 -0.07", "Zn 1.60 2.76 -0.07", "Zn -1.60 2.76 -0.07", "Zn -1.57 -0.90 -2.66", "Zn 1.57 -0.90 -2.66", "Zn 0.00 1.81 -2.66", "O 0.00 0.00 -3.41"]}}, "run_times": ["r²SCAN relaxation of the host alone in the dipole's cell, with a search for lower electronic states, in our DFT code (672 atoms): 1,068 s on 32 vCPUs (AMD EPYC).", "a search of a defect's sites and shapes, with the learned potential PET-MAD, 2 runs (672 atoms): 251 to 365 s each on 16 vCPUs (AMD EPYC).", "r²SCAN relaxation of the defect in the dipole's cell, with a search for lower electronic states, in our DFT code, 46 runs (671 atoms): 40 to 308 s each on one H100.", "relaxations with a learned potential, and not DFT, 19 runs (671 atoms): 5 to 31 s each on one shared H100.", "HSE06 single point of the defect in the dipole's cell, with a search for lower electronic states, in our DFT code, 5 runs (671 atoms): 83 to 87 s each on one H100.", "HSE06 single point of the host alone in the dipole's cell, with a search for lower electronic states, in our DFT code (672 atoms): 81 s on one H200.", "r²SCAN relaxation of carriers that the clean core traps, in the dipole's cell, with a search for lower electronic states, in our DFT code, 2 runs (672 atoms): 901 to 4,729 s each on 32 vCPUs (AMD EPYC).", "r²SCAN relaxation of carriers that the clean core traps, in the dipole's cell, with a search for lower electronic states, in our DFT code, 7 runs (672 atoms): 38 to 135 s each on one H100.", "r²SCAN relaxation of the host after the guest has left, in the dipole's cell, with a search for lower electronic states, in our DFT code (672 atoms): 42 s on one H100.", "HSE06 single point of carriers that the clean core traps, in the dipole's cell, with a search for lower electronic states, in our DFT code (672 atoms): 85 s on one H100.", "dielectric-dependent r²SCAN hybrid single point of the defect in the dipole's cell, with a search for lower electronic states, in our DFT code (671 atoms): 122 s on one H100.", "dielectric-dependent r²SCAN hybrid single point of the host alone in the dipole's cell, with a search for lower electronic states, in our DFT code (672 atoms): 113 s on one H100.", "r²SCAN relaxation of the host alone in the perfect supercell, with a search for lower electronic states, in our DFT code (672 atoms): 620 s on 32 vCPUs (AMD EPYC).", "r²SCAN relaxation of the defect in the perfect supercell, with a search for lower electronic states, in our DFT code, 8 runs (671 atoms): 43 to 335 s each on one H100.", "HSE06 single point of the defect in the perfect supercell, with a search for lower electronic states, in our DFT code, 4 runs (671 atoms): 85 to 247 s each on one H100.", "HSE06 single point of the host alone in the perfect supercell, with a search for lower electronic states, in our DFT code (672 atoms): 86 s on one H200.", "dielectric-dependent r²SCAN hybrid single point of the defect in the perfect supercell, with a search for lower electronic states, in our DFT code (671 atoms): 110 s on one H100.", "dielectric-dependent r²SCAN hybrid single point of the host alone in the perfect supercell, with a search for lower electronic states, in our DFT code (672 atoms): 106 s on one H200."]}